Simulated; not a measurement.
{"property": "segregation of a dopant, solute or vacancy to a planar fault", "host": "Al", "host_structure": "fcc", "fault": "intrinsic stacking fault on (1 1 1)", "guest": "Au on a site of Al", "series": ["Guests on sites of Al at the intrinsic stacking fault on (1 1 1) in fcc Al"], "definition": "A segregation energy is that of the cell with the guest at a site, less that with it at the reference, 12.7 Å from the fault's middle. A negative one means that the fault binds the guest.", "method": "r²SCAN in VASP 6.6.1, with plane waves and PAW, in a fixed periodic cell of 132 sites, in which the faults lie 25 Å apart and the guest 9.8 Å from its images. The learned potential PET-MAD, which knows no charge, relaxed 15 starts, with the guest or its neighbours pushed off each site. r²SCAN relaxed every atom, from each ideal site, with no shake to break a start's symmetry. It took the PAW files Al and Au, and our own optimiser moved the atoms. Any Bader charges are critic2's, on VASP's grid, and any moments are within the PAW spheres. The plane waves had a cutoff of 350 eV, with Gaussian smearing of 0.2 eV, and energies are taken to zero width. It was relaxed on 4×4×1 k-points, and its energy is on 10×10×3. Each final structure was run with and without spin, on the coarser mesh, and the lower state kept. PBEsol and RPBE repeated the main sites as single points on r²SCAN's structures, at 350 and 350 eV. The structures were scaled by 1.007 for PBEsol and 1.018 for RPBE, which brings the pure host to that functional's own volume. There is no spin–orbit coupling, and no vibration or temperature. Neighbours are listed out to 3.44 Å, or to 1.22 times the nearest one's distance if that is more. The clean fault's and the perfect crystal's values are from smaller cells, with their own meshes and cutoffs.", "known_errors": "No segregation energy has been checked directly. The changes that they imply in an intrinsic fault's energy missed their check against four measured alloys of Cu and Ag, with 5 to 10% of solute: all fell, as measured, but the median error was 75% (8 mJ/m²), and the three of Cu fell too far. Wider or longer cells, or denser k-meshes, moved the energies of ten substitutional solutes in nonmagnetic elemental metals by 0.005 eV (5%) on average, and at most by 0.02. Larger cells weren't tried in compounds. A search with three times the starts and no symmetry changed one of 13 cases drawn at random, none of them an interstitial, by over 0.01 eV. That was Ni in TiN, by 0.06, which can leave its site in several directions. A metal's expansion is an estimate, corrected by the finer mesh's stress and a guessed stiffness, and can differ by 0.05 Å from its relaxed structure's. Any checks and tests that are quoted were made in another program, our DFT code, on like cells. On six nonmagnetic solutes in metals, the two programs' segregation energies differed on average by 0.005 eV (6%) in r²SCAN, and 0.006 (9%) in PBEsol and RPBE.", "segregation_energy_on_the_site_nearest_the_fault's_middle_eV": {"r2SCAN": 0.019, "PBEsol": 0.016, "RPBE": 0.01}, "agreement": "A method is within 0.01 of zero, so the sign is unsure. They span 0.009, or 60% of their mean size.", "lowest_site_near_the_fault": {"height_ang": -5.78, "segregation_energy_eV": {"r2SCAN": -0.033, "PBEsol": -0.041, "RPBE": -0.039}}, "sites": [{"height_ang": -1.17, "segregation_energy_eV": {"r2SCAN": 0.019, "PBEsol": 0.016, "RPBE": 0.01}, "r2SCAN": {"without_the_guest": {"stacking": "hexagonal", "neighbours_ang": "6 Al at 2.821, 3 Al at 2.832, 3 Al at 2.846"}, "neighbours_ang": "3 Al at 2.774, 6 Al at 2.826, 3 Al at 2.912", "move_off_the_site_ang": 0.09, "bader_charge_e": -2.3, "segregation_on_the_coarser_mesh_eV": 0.054}}, {"height_ang": -3.48, "segregation_energy_eV": {"r2SCAN": 0.078, "PBEsol": 0.06, "RPBE": 0.053}, "r2SCAN": {"without_the_guest": {"stacking": "cubic", "neighbours_ang": "3 Al at 2.816, 6 Al at 2.821, 3 Al at 2.832"}, "neighbours_ang": "3 Al at 2.777, 6 Al at 2.822, 3 Al at 2.896", "move_off_the_site_ang": 0.07, "bader_charge_e": -2.3, "segregation_on_the_coarser_mesh_eV": 0.107}}, {"height_ang": -5.78, "segregation_energy_eV": {"r2SCAN": -0.033, "PBEsol": -0.041, "RPBE": -0.039}, "r2SCAN": {"without_the_guest": {"stacking": "cubic", "neighbours_ang": "3 Al at 2.816, 9 Al at 2.821"}, "neighbours_ang": "3 Al at 2.812, 6 Al at 2.821, 3 Al at 2.844", "move_off_the_site_ang": 0.02, "bader_charge_e": -2.4, "segregation_on_the_coarser_mesh_eV": -0.034}}, {"height_ang": -10.39, "segregation_energy_eV": {"r2SCAN": -0.009}, "r2SCAN": {"without_the_guest": {"stacking": "cubic", "neighbours_ang": "12 Al at 2.822"}, "neighbours_ang": "9 Al at 2.825, 3 Al at 2.830", "move_off_the_site_ang": 0.0, "bader_charge_e": -2.4, "segregation_on_the_coarser_mesh_eV": -0.005}}, {"height_ang": -12.69, "role": "the reference", "stands_at_eV": 0.0, "r2SCAN": {"without_the_guest": {"stacking": "cubic", "neighbours_ang": "12 Al at 2.822"}, "neighbours_ang": "6 Al at 2.824, 6 Al at 2.830", "move_off_the_site_ang": 0.0, "bader_charge_e": -2.4}}], "change_in_the_fault's_energy_for_each_percent_of_those_sites_mJ_per_m2": {"about": "It's an estimate for dilute guests spread at random, with no segregation. One part sums the energies on the 6 atomic planes of Al nearest the fault, and is uncertain by about 1.3, from the reference alone. The other is from the clean fault's energies in our DFT code under biaxial strains of ±2%, as each per cent changes the lattice by +0.013%, taken as alike along all axes.", "r2SCAN": 3.0, "its_parts": {"from_the_sites": 3.0, "from_the_lattice": 0.0}}, "relaxation_volume_at_the_reference_from_the_cell's_pressure_r2SCAN_ang3": 0.6, "clean_fault_r2SCAN": {"energy_mJ_per_m2": 161, "expansion_along_the_normal_ang": 0.05, "volume_for_each_site_ang3": 15.9}, "perfect_crystal_r2SCAN": {"space_group": "Fm-3m (225)", "unstrained_cell_to_which_the_indices_refer": {"a_ang": 3.989, "b_ang": 3.989, "c_ang": 3.989, "alpha": 90.0, "beta": 90.0, "gamma": 90.0}, "bulk_modulus_at_fixed_shape_and_sites_GPa": 93}, "structures_r2SCAN": {"about": "The atoms are those nearest the guest, in Å from it, with z along the fault's normal.", "cell_ang": [[8.462, -4.885, 0.0], [0.0, 9.771, 0.0], [0.0, 0.0, 25.387]], "at_a_height_of_-1.17_ang": ["Au 0.000 0.000 0.000", "Al 1.421 0.820 -2.236", "Al 0.000 -1.641 -2.236", "Al -1.421 0.820 -2.236", "Al 1.406 2.450 0.093", "Al 2.824 -0.008 0.093", "Al -1.419 -2.442 0.093", "Al 1.419 -2.442 0.093", "Al -2.824 -0.008 0.093", "Al -1.406 2.450 0.093", "Al 1.407 0.813 2.417", "Al 0.000 -1.625 2.417", "Al -1.407 0.813 2.417", "Al -2.834 -1.636 -2.225", "Al 2.834 -1.636 -2.225", "Al 0.000 3.273 -2.225", "Al -2.824 -1.630 2.423", "Al 2.824 -1.630 2.423", "Al 0.000 3.261 2.423", "Al 0.000 0.000 4.711", "Al -1.412 -0.815 -4.514", "Al 0.000 1.630 -4.514", "Al 1.412 -0.815 -4.514", "Al 2.814 3.252 -2.214", "Al 4.223 0.811 -2.214", "Al -1.409 -4.063 -2.214", "Al 1.409 -4.063 -2.214", "Al -4.223 0.811 -2.214", "Al -2.814 3.252 -2.214", "Al 4.229 2.441 0.094"], "at_the_reference": ["Au 0.000 0.000 0.000", "Al 1.412 2.445 0.000", "Al 2.824 0.000 0.000", "Al -1.412 -2.445 0.000", "Al 1.412 -2.445 0.000", "Al -2.824 0.000 0.000", "Al -1.412 2.445 0.000", "Al 1.413 0.816 -2.312", "Al -1.413 -0.816 2.312", "Al 1.413 -0.816 2.312", "Al 0.000 -1.632 -2.312", "Al 0.000 1.632 2.312", "Al -1.413 0.816 -2.312", "Al 2.829 1.633 2.307", "Al -2.829 -1.633 -2.307", "Al 0.000 -3.267 2.307", "Al 2.829 -1.633 -2.307", "Al -2.829 1.633 2.307", "Al 0.000 3.267 -2.307", "Al -4.224 -0.812 2.302", "Al 2.815 3.252 -2.302", "Al -2.815 -3.252 2.302", "Al 4.224 0.812 -2.302", "Al -1.408 -4.064 -2.302", "Al 2.815 -3.252 2.302", "Al 1.408 -4.064 -2.302", "Al 4.224 -0.812 2.302", "Al -4.224 0.812 -2.302", "Al -1.408 4.064 2.302", "Al -2.815 3.252 -2.302"]}, "run_times": ["r²SCAN relaxation of the perfect crystal, in VASP (1 atoms): 258 s on 16 vCPUs (AMD EPYC).", "r²SCAN relaxation of a fault, with single points of it and of the perfect crystal, in VASP (11 atoms): 968 s on 32 vCPUs (AMD EPYC).", "a search of a guest's sites and forms on the learned potential PET-MAD (132 atoms): 51 s on 16 vCPUs (AMD EPYC).", "r²SCAN runs of the wide cell without a guest, in VASP, 2 runs (132 atoms): 2,394 to 4,060 s each on 32 vCPUs (AMD EPYC).", "r²SCAN relaxation and single point of a guest at one site, in VASP, 5 runs (132 atoms): 3,009 to 5,953 s each on 32 vCPUs (AMD EPYC, Intel Xeon).", "PBEsol search for the perfect crystal's volume, in VASP (1 atoms): 50 s on 16 vCPUs (AMD EPYC).", "PBEsol single points on r²SCAN's structures, in VASP, 4 runs (132 atoms): 1,281 to 2,285 s each on 32 vCPUs (AMD EPYC, Intel Xeon).", "RPBE search for the perfect crystal's volume, in VASP (1 atoms): 55 s on 16 vCPUs (AMD EPYC).", "RPBE single points on r²SCAN's structures, in VASP, 4 runs (132 atoms): 1,505 to 2,116 s each on 32 vCPUs (AMD EPYC, Intel Xeon)."]}